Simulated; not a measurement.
{"formula": "C16H11ClO2", "space_group": "P-1", "property": "band gap", "method": {"name": "HSE06, without phonons or spin–orbit coupling, but for the values that name the coupling", "program": "dft", "known_error": ""}, "notes": ["Coordinates of k are in the reciprocal axes of the conventional cell."], "structure": {"cell": {"a": 7.073, "b": 7.921, "c": 10.58, "alpha": 85.27, "beta": 81.97, "gamma": 89.75}, "sites": [["C", "2i", 0.0084, 0.331, 0.4412], ["C", "2i", 0.0187, 0.1271, 0.6291], ["C", "2i", 0.0708, 0.9868, 0.2754], ["C", "2i", 0.0872, 0.7863, 0.4575], ["C", "2i", 0.1943, 0.6086, 0.1121], ["C", "2i", 0.2054, 0.4413, 0.0824], ["C", "2i", 0.2422, 0.7379, 0.0162], ["C", "2i", 0.2655, 0.4049, 0.9569], ["C", "2i", 0.2677, 0.0152, 0.2663], ["C", "2i", 0.2859, 0.813, 0.448], ["C", "2i", 0.2974, 0.6081, 0.627], ["C", "2i", 0.3013, 0.6989, 0.8915], ["C", "2i", 0.3153, 0.5317, 0.8586], ["C", "2i", 0.3738, 0.9299, 0.351], ["C", "2i", 0.3843, 0.4953, 0.7221], ["C", "2i", 0.3899, 0.7185, 0.5362], ["H", "2i", -0.0101, 0.053, 0.207], ["H", "2i", 0.1709, 0.1514, 0.6194], ["H", "2i", 0.1464, 0.6362, 0.21], ["H", "2i", 0.1658, 0.3402, 0.1564], ["H", "2i", 0.2332, 0.8687, 0.0388], ["H", "2i", 0.3381, 0.7997, 0.8161], ["H", "2i", 0.338, 0.1038, 0.1909], ["H", "2i", 0.3498, 0.3641, 0.7088], ["H", "2i", 0.4566, 0.2693, 0.4697], ["H", "2i", 0.4604, 0.4907, 0.2986], ["H", "2i", 0.5263, 0.9522, 0.3431], ["O", "2i", 0.1036, 0.5875, 0.6406], ["O", "2i", 0.1779, 0.3646, 0.4213], ["Cl", "2i", 0.2759, 0.1918, 0.925]], "relaxed_in": "r²SCAN+rVV10", "starting_structure": "a measured one from the Crystallography Open Database"}, "values": {"band_gap_eV": 3.58, "gap_type": "indirect", "valence_top_at": "zone-boundary point k = (0, 0.5, 0)", "conduction_bottom_at": "zone-boundary point k = (0.5, 0, 0)", "least_direct_gap_eV": 3.62, "least_direct_gap_at": "zone-boundary point k = (0.5, 0, 0)", "band_gap_with_spin_orbit_eV": 3.58}, "ground_state": {"method": "r²SCAN+rVV10", "program": "dft", "energy_above_hull_meV_per_atom": 205, "band_gap_eV": 2.89, "magnetic_order": "none"}, "notes_on_the_results": {"notes": ["Spin–orbit coupling doesn't change the gap in r²SCAN on this structure, and so is taken not to change HSE06's.", "The remaining notes are on the crystal's structure and ground state.", "Its volume ends 7% smaller than in the measured structure from which it began. The calculation leaves out thermal and zero-point expansion."]}, "run_times": {"this_property": ["HSE06 single point with band energies (60 atoms, 18 k-points, bands at 6 k-points): 21 s on 32 vCPUs (AMD EPYC).", "r²SCAN single point, 2 runs (60 atoms): 9 s (18 k-points) and 29 s (72 k-points) on 16 vCPUs (Intel Xeon).", "r²SCAN single point with band energies, 2 runs (60 atoms, 18 k-points): 16 s (bands at 31 k-points) and 17 s (bands at 81 k-points) on 16 vCPUs.", "r²SCAN+SOC single point with band energies (60 atoms, 18 k-points, with a search for the band edges over many further k-points): 37 s on 16 vCPUs (Intel Xeon).", "Together these used 40 vCPU-minutes.", "Of these, the runs added for a study of the band edges with spin–orbit coupling (methods run: r²SCAN, r²SCAN+SOC) used 29 vCPU-minutes.", "A calculation may also rest on runs that weren't added for it."]}}